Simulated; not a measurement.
{"material": "amorphous Si₇₉Ti₁₆Mg₅ oxide", "nominal_atomic_percent": {"Mg": 1.69, "O": 66.1, "Si": 26.78, "Ti": 5.42}, "how_its_cells_were_made": "The learned potential PET-MAD-S 1.6 cooled 6 melts of about 101 atoms (starting temperature 4100 to 4500 K) at 90 to 99 K/ps, with its pressure corrected to DFT's, to 45% of their starting temperature, and then to 300 K in a few ps. VASP, in r²SCAN+rVV10 without spin, then relaxed each glass's atoms and volume at 0 K. Springs kept the hot anions from pairing. So fast a quench leaves more disorder than a real glass has, and the composition may really crystallise or unmix.", "cell": "Number 5 of 6. One cell's values scatter about the glass's.", "atoms_in_the_cell": {"Mg": 2, "O": 66, "Si": 27, "Ti": 5}, "structure": {"method": "A learned potential's quench, last relaxed in r²SCAN+rVV10 by our DFT code.", "cubic_cell_side_angstrom": 11.3, "positions_angstrom": {"Mg": [[0.93, 5.15, 7.46], [2.95, 8.04, 7.5]], "O": [[0.79, 0.65, 4.44], [6.81, 7.37, 8.42], [3.27, 7.66, 0.4], [6.6, 10.51, 5.94], [2.81, 4.85, 7.32], [10.61, 2.24, 1.51], [2.01, 5.51, 2.51], [5.97, 9.63, 9.34], [0.14, 4.52, 0.33], [11.03, 9.58, 8.24], [6.01, 3.22, 10.81], [3.84, 10.11, 1.27], [0.84, 2.18, 10.69], [2.02, 9.73, 3.67], [8.03, 5.59, 6.8], [4.17, 7.54, 9.1], [10.51, 6.71, 10.57], [4.49, 4.87, 9.4], [2.73, 7.96, 5.31], [4.46, 9.81, 4.74], [8.24, 2.16, 0.45], [5.0, 8.66, 7.02], [1.83, 3.06, 1.67], [3.11, 0.95, 0.05], [11.01, 4.24, 3.68], [5.97, 1.68, 1.55], [5.43, 5.59, 7.09], [9.01, 6.7, 4.65], [6.43, 0.67, 10.4], [0.14, 9.0, 5.69], [1.49, 0.11, 1.87], [0.2, 2.74, 5.84], [6.98, 6.52, 2.46], [8.62, 1.65, 3.1], [0.56, 0.47, 7.13], [5.93, 5.87, 0.01], [2.67, 1.59, 6.07], [10.81, 10.14, 3.05], [6.41, 2.33, 4.3], [3.93, 8.06, 2.89], [10.52, 5.1, 6.13], [3.78, 0.95, 2.77], [5.02, 0.39, 8.1], [5.76, 8.28, 0.96], [1.24, 7.04, 7.04], [7.64, 0.08, 8.14], [10.24, 6.56, 1.91], [8.45, 9.05, 2.81], [1.67, 6.11, 10.03], [3.41, 4.87, 0.42], [2.77, 1.93, 8.94], [4.15, 3.76, 2.7], [8.9, 3.39, 4.99], [2.35, 9.84, 7.63], [11.13, 4.67, 8.92], [9.11, 9.97, 6.44], [1.29, 11.16, 9.65], [8.17, 7.23, 0.27], [0.53, 6.84, 4.36], [4.83, 3.09, 7.45], [6.51, 8.1, 4.9], [10.14, 8.88, 0.77], [7.07, 4.87, 9.09], [9.18, 11.22, 1.3], [8.33, 1.06, 5.7], [9.76, 7.51, 7.08]], "Si": [[0.93, 10.84, 3.29], [0.51, 2.98, 0.73], [10.33, 9.03, 6.9], [6.68, 1.9, 0.11], [1.07, 1.34, 5.88], [6.86, 5.86, 7.82], [10.47, 3.77, 5.13], [6.73, 6.97, 0.92], [7.96, 11.08, 6.58], [6.26, 11.2, 9.0], [2.0, 1.2, 10.17], [9.18, 1.5, 1.6], [1.11, 7.69, 5.59], [9.77, 7.32, 0.55], [1.05, 10.55, 8.15], [4.2, 8.55, 1.36], [3.3, 8.9, 4.11], [8.01, 2.11, 4.52], [5.5, 8.3, 8.56], [9.64, 9.83, 1.98], [9.34, 6.26, 6.17], [5.67, 9.26, 5.65], [0.15, 5.43, 10.24], [4.29, 4.6, 7.72], [3.07, 0.22, 1.49], [2.88, 4.31, 1.84], [5.93, 4.67, 10.21]], "Ti": [[3.81, 1.62, 7.53], [7.77, 7.61, 3.69], [5.07, 2.21, 2.99], [3.34, 6.28, 10.54], [0.27, 5.79, 2.94]]}}, "density": {"method": "The volume that VASP's r²SCAN+rVV10 gave after the learned potential's quench.", "known_error": "It was 4% from the measured density (root mean square) in 45 oxide glasses and dense films.", "g_per_cm3": 2.42}, "thermal_conductivity": {"method": "Calculated by the harmonic theory of Allen and Feldman, in r²SCAN+rVV10 without spin, by our plane-wave PAW DFT code. That relaxed the cell's atoms again at its volume, to 0.003 eV/Å, and found its force constants by perturbation theory, at 500 eV and Γ. They were interpolated to 4×4×4 wavevectors, with the long-ranged forces of the Born charges. A mode's diffusivity sums its couplings to the others by the heat flux, and we gave that sum's delta function a Gaussian's standard deviation of 1.4 meV, which is four spacings of the lower half of the modes. The modes have Bose–Einstein statistics, and the structure is frozen at every temperature. Anharmonicity, the long free paths of sound waves, any electrons' heat and a film's interfaces are left out.", "known_error": "It usually reads low, and it failed its check on films. For about 55 bulk oxide glasses at room temperature, it gave a median 0.8 of the measured value, and 0.65 to 1.1 for eight in ten. About a quarter of those were measured as diffusivities, which we multiplied by our own heat capacities. For 19 oxide and nitride films the median was 0.8 too, but that range was 0.5 to 1.6, and it predicted the changes between one laboratory's films no better than assuming none. In–Zn and In–Ga–Zn oxides read 0.45 to 0.75, and no oxide of Hf or Zr could be checked. Other temperatures are nearly unchecked, and the cold values can be much lower still, as Si₃N₄'s was at 100 K.", "at_300_k_w_per_m_k": 0.94, "along_x_y_and_z_at_300_k_w_per_m_k": [0.965, 1.01, 0.842], "by_temperature_w_per_m_k": {"100 K": 0.488, "150 K": 0.668, "200 K": 0.789, "250 K": 0.875, "300 K": 0.94, "400 K": 1.03, "500 K": 1.09, "600 K": 1.12}}, "dielectric_response": {"method": "Perturbation theory in r²SCAN+rVV10 by our DFT code, on a shifted 2×2×2 mesh, with the ions' part from the harmonic modes at Γ. One soft mode can dominate that part in a cell.", "known_error": "These weren't themselves checked against measurements. In 356 oxide cells both constants were a median 2% above those of a method in VASP, whose static constant erred by about 25% against measured oxides. That one was 1.6 to 1.8 times too high for five of nine films with much La or Zr, and only 0.4 to 0.6 of the four highest measured constants, those of Nb₂O₅, SrTa₂O₆, LaLuO₃ and a bismuth borate.", "electronic_dielectric_constant": 2.44, "static_dielectric_constant": 4.86, "mean_born_charges_e": {"Mg": 2.03, "O": -1.73, "Si": 3.39, "Ti": 3.74}}, "run_times": ["r²SCAN+rVV10 relaxation, perturbation theory with a field and Allen–Feldman sums in our DFT code (100 atoms): 482 s on 16 vCPUs (AMD EPYC)."]}